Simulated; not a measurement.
{"formula": "CoGeOSe", "space_group": "Pca2_1", "property": "magnetic ground state among collinear orders", "method": {"name": "r²SCAN", "program": "dft", "known_error": "On insulators without a U in our tests, it told rightly whether a magnet has a net moment or is an antiferromagnet in 124 of 135, missed measured ordered moments by 0.4 μB on average, and gave an order to 9 of 22 that really have none. Its competing phases and elements may have used any of our builds. Put on one zero, their energies agreed within 0.13 meV per atom in nine of ten, but about one magnetic run in fifty ended in another state."}, "notes": ["The moments are spins alone, and a site's is that within a sphere whose radius is about 0.4 of its atom's shortest bond.", "r²SCAN puts the magnetic metals Cr, Fe and Co too low in energy beside many of their compounds, so this crystal's energy above the hull may be too high."], "caution": "Some of these results are doubtful; see the notes after them.", "values": {"magnetic_order": "antiferromagnetic", "kind_of_order_is_decided_in_this_method": true, "net_moment_μB_per_formula_unit": 0.0, "site_moments_μB": {"Co": [2.21, -2.21], "O": [0.06, -0.06], "Se": [0.04, -0.04]}, "list_of_orders": [{"order": "the ground state's order (spins opposed in half of the Co–Co pairs at 3.73 Å, half at 3.84 Å, all at 4.46 Å, 1/4 at 6.12 Å and all at 6.79 Å)", "energy_meV_per_magnetic_atom": -82}, {"order": "spins opposed in half of the Co–Co pairs at 3.73 Å, half at 3.84 Å, all at 4.46 Å, 3/4 at 6.12 Å and none at 6.79 Å", "energy_meV_per_magnetic_atom": -81}, {"order": "spins opposed in half of the Co–Co pairs at 3.73 Å, half at 3.84 Å, half at 4.46 Å, half at 6.12 Å and all at 6.79 Å", "energy_meV_per_magnetic_atom": -69}, {"order": "spins opposed in half of the Co–Co pairs at 3.73 Å, half at 3.84 Å, half at 4.46 Å, half at 6.12 Å and none at 6.79 Å", "energy_meV_per_magnetic_atom": -68}, {"order": "spins opposed in all of the Co–Co pairs at 3.73 Å, none at 3.84 Å, all at 4.46 Å, half at 6.12 Å and all at 6.79 Å", "energy_meV_per_magnetic_atom": -63}, {"order": "parallel spins", "energy_meV_per_magnetic_atom": 0}]}, "structure": {"cell": {"a": 7.875, "b": 6.827, "c": 5.565}, "sites": [["Co", "4a", 0.0957, 0.1546, 0], ["Ge", "4a", 0.106, 0.613, 0.1048], ["O", "4a", 0.0251, 0.413, 0.8973], ["Se", "4a", 0.0998, 0.1186, 0.4282]], "relaxed_in": "r²SCAN", "starting_structure": "a calculated one from the Open Quantum Materials Database"}, "ground_state": {"method": "r²SCAN", "program": "dft", "energy_above_hull_meV_per_atom": 234}, "notes_on_the_results": {"notes": ["By their coarse meshes of k-points, the list's energies can be several meV off.", "Spins are opposed in half of the Co–Co pairs at 3.69 Å and in half at 3.80 Å.", "This is the lowest state found from 16 collinear starts. The list's distances and energies, per Co, are from rougher runs with fewer k-points, on the structure relaxed from parallel spins. With the two compared states relaxed and with the full k-points, this state lies 88 meV per Co below parallel spins. The list leaves out further states, from −65 up.", "In its magnetic order, a distortion shifts atoms by up to 0.01 Å, which is averaged out in the structure that is given.", "Without a U, the gap in r²SCAN of a compound with moments on an open d shell can be several times too narrow."]}}